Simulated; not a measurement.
{"formula": "Cs3(B12H12)Br", "space_group": "R-3m", "property": "refractive index and optical absorption", "method": {"name": "r²SCAN by independent particles, moved to HSE06's gap, without excitons, local fields, phonons or spin–orbit coupling", "program": "dft", "known_error": "In our tests on 54 crystals with direct gaps over 1.2 eV, it missed the refractive index measured below the gap by 3% on average, while Abbe numbers were about a quarter too high, and absorption near the edge was often only half the measured."}, "notes": ["The onsets rest on HSE06's gap, which is too narrow in such halides, and leave out excitons, which lower a real edge and so take back part of that error. In our tests on five, that gap lay from 1.5 eV under the measured edge of absorption to 0.3 above it.", "The remaining notes are on the crystal's structure and ground state.", "The gap in r²SCAN is typically 20 to 30% too narrow, by our tests."], "caution": "Some of these results are doubtful; see the notes after them.", "structure": {"cell": {"a": 10.498, "c": 11.839}, "sites": [["Cs", "9d", 0.5, 0, 0.5], ["B", "18h", 0.0564, 0.9436, 0.3866], ["B", "18h", 0.0912, 0.9088, 0.5269], ["H", "18h", 0.0966, 0.9034, 0.3067], ["H", "18h", 0.1559, 0.8441, 0.5469], ["Br", "3a", 0, 0, 0]], "relaxed_in": "r²SCAN", "starting_structure": "a calculated one from the Materials Project"}, "values": {"refractive_index_at_long_wavelengths": 1.76, "electronic_permittivity": 3.09, "refractive_index_at_589_nm": 1.78, "refractive_index_at_589_nm_by_polarisation": {"across c": 1.79, "along c": 1.78}, "birefringence_at_long_wavelengths": 0.004, "birefringence_at_589_nm": 0.004, "abbe_number": 42, "onset_of_direct_absorption_at_1_per_μm_eV": 6.13, "onset_above_band_gap_eV": 0.09, "onset_of_direct_absorption_at_10_per_μm_eV": 7.0, "direct_absorption_at_589_nm_per_μm": 0, "efficiency_of_an_ideal_solar_cell_0.5_μm_thick_by_direct_absorption_percent": 0.0}, "ground_state": {"method": "r²SCAN", "program": "dft", "energy_above_hull_meV_per_atom": 0, "magnetic_order": "none"}, "notes_on_the_results": {"notes": ["Every transition is moved up by 0.65 eV, which makes the least direct gap 6.06 eV, as in HSE06. That is also its band gap, to within 0.02 eV.", "The transition across r²SCAN's least direct gap, at Γ, is allowed: its Kane energy 2|p|²/m is 2.85 eV, as a mean over polarisations (3.1 across c and 2.4 along c). That is summed over the 3 transitions within about 0.03 eV of the lowest.", "The polarisations' onsets lie close together: their spread, from where one reaches 1 per μm to where all do, is 0.01 eV.", "Up to 13 eV, the mean ε₂, smoothed, has peaks of 7.7 at 8.2 eV, 4.3 at 10.0 eV and 3.1 at 11.7 eV.", "Spin–orbit coupling, which is left out, narrows the least direct gap by 0.13 eV, and may move the onsets by as much."]}, "run_times": {"this_property": ["HSE06 single point with band energies (28 atoms, 3×3×3 k-mesh, bands at 4 k-points): 23 s on 16 vCPUs (AMD EPYC).", "r²SCAN single point with independent-particle optics, 2 runs (28 atoms, 54 k-points): 15 s (1 k-point for the optics, 52 empty bands) and 5.7 min (82 empty bands) on 4 vCPUs (AMD EPYC).", "Together these used 30 vCPU-minutes."]}}